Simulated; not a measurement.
{"formula": "BeSnAs2", "space_group": "I-42d", "property": "piezoelectric response", "method": {"name": "r²SCAN, from the Berry phases and stresses of strained cells, the Born charges and the vibrations at Γ, at 0 K", "program": "dft", "known_error": "In our tests of r²SCAN on three crystals like wurtzite, d₃₃ was 2 to 20% from the measured one, and a soft crystal's coefficients, or those whose electrons' and atoms' parts largely cancel, can be much further off."}, "notes": ["The coefficients are the independent ones of one domain, in Voigt's notation, with x along a and y in the plane of a and b. e is for a held strain, and d for a free crystal.", "The values leave out spin–orbit coupling.", "The remaining notes are on the crystal's structure and ground state.", "With spin–orbit coupling a gap in r²SCAN is usually too narrow, so it needn't be nearer the real one than the gap without."], "caution": "Some of these results are doubtful; see the notes after them.", "values": {"largest_longitudinal_e_C_per_m2": 0.08, "largest_longitudinal_d_pC_per_N": 0.7, "largest_shear_d_pC_per_N": 1.3, "size_of_hydrostatic_d_pC_per_N": 0.0, "largest_longitudinal_g_mV_m_per_N": 6.2, "largest_thickness_coupling_k2_percent": 0.0, "largest_shear_thickness_coupling_k2_percent": 0.1, "largest_clamped_film_e31f_C_per_m2": 0.07, "largest_harvesting_figure_GPa": 0.0, "e_C_per_m2": {"e14": -0.07, "e36": -0.07}, "d_pC_per_N": {"d14": -1.3, "d36": -1.2}, "elastic_constants_GPa": {"C11": 113, "C12": 47.5, "C13": 44.6, "C33": 113, "C44": 56.9, "C66": 59.7}}, "structure": {"cell": {"a": 5.613, "c": 11.293}, "sites": [["Be", "4a", 0, 0, 0], ["Sn", "4b", 0, 0, 0.5], ["As", "8d", 0.1974, 0.25, 0.125]], "relaxed_in": "r²SCAN", "starting_structure": "a calculated one from the Materials Project"}, "ground_state": {"method": "r²SCAN", "program": "dft", "energy_above_hull_meV_per_atom": 0, "magnetic_order": "none"}, "notes_on_the_results": {"notes": ["The longitudinal e is largest in size along (x, y, z) = (0.58, 0.58, 0.58), at −0.08 C/m². Of that, −0.60 comes from the electrons with the atoms held, and +0.52 from the atoms' shifts.", "A plate's most nearly longitudinal thickness vibration has a coupling k² of under 0.1%, however the plate is cut. A shear thickness vibration's k² is up to 0.1%, with the normal along the lattice's [110].", "In a film that its substrate holds in the plane, the transverse coefficient e₃₁,f, which is the charge on its faces for a stretch in the plane, is up to 0.07 C/m² in size, with the film's normal along a. The harvesting figure e₃₁,f²/ε is under 0.1 GPa.", "In size, the largest longitudinal d is 0.7 pC/N, along (x, y, z) = (0.58, 0.58, 0.58). The largest voltage coefficient g of a plate with electrodes on its faces, which is d over the free crystal's permittivity, both along its normal, is 6.2 mV m/N, along (x, y, z) = (0.58, 0.58, 0.58). The largest shear coefficient of any cut is 1.3 pC/N in size, with the field along a, and the shear in the plane normal to the field. The crystal isn't polar, so an equal pressure on all sides gives no polarisation.", "No total e here reaches 0.1 C/m², and two programs' values can differ by 0.02 C/m², so e and the figures that follow from it are rough.", "The remaining notes are on the crystal's structure and ground state.", "At its size, the gap in r²SCAN is typically 20 to 40% too narrow, by our tests, and can be under half the real one."]}, "run_times": {"this_property": ["r²SCAN DFPT Γ-point phonons, permittivity and Born charges with their ground state (8 atoms, 147 k-points, 1,560-point k-mesh for the field's response in a reduced basis): 19 min on 16 vCPUs (AMD EPYC).", "r²SCAN single point with Berry-phase polarisation, 5 runs (8 atoms, 6×6×6 k-mesh): 56 to 91 s each on 4 vCPUs (Intel Xeon), summing to 6.2 min.", "Together these used 5.4 vCPU-hours."]}}